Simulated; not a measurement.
{"formula": "MgCd3Se4", "space_group": "P-43m", "property": "point defect", "of": {"defect": "Cd on Se's site"}, "method": {"name": "HSE06 supercell at one k-point, with the atoms held where r²SCAN+rVV10 left them after a search in PBEsol, and corrected for its size", "program": "VASP 6.6.1, with our DFT code for the band gap and the permittivities, and pydefect 0.10.1 for the correction", "known_error": "This sort of defect wasn't checked systematically, but donors' levels deeper than 0.1 eV were 0.3 eV from measured ones on average, and anion vacancies' 0.5 eV."}, "notes": ["Charges from +2 to −4 were calculated, in a supercell of 48 atoms whose images lie 10.5 Å apart. There, at one mean-value k-point, away from Γ, VASP relaxed 19 defect structures with PBEsol, and then, with r²SCAN+rVV10, the best at each charge that the defect held. A relaxation stops, often at its first step in the second functional, once it is predicted to gain under 4 meV more in the first or 8 meV in the second, and that gain is counted. One that runs out of steps may have up to 50 meV left. The size correction (after Kumagai and Oba) uses a static permittivity of 8.8.", "Only the nearest neighbours are listed, so longer bonds may be left out.", "The remaining notes are on the crystal's structure and ground state.", "The gap in r²SCAN+rVV10 is typically 20 to 30% too narrow, by our tests."], "caution": "Some of these results are doubtful; see the notes after them.", "structure": {"cell": {"a": 6.057}, "sites": [["Mg", "1a", 0, 0, 0], ["Cd", "3c", 0, 0.5, 0.5], ["Se", "4e", 0.2446, 0.2446, 0.2446]], "relaxed_in": "r²SCAN+rVV10", "starting_structure": "a calculated one from the Open Quantum Materials Database"}, "values": {"host_band_gap_eV": 2.04, "stable_charges": null, "transition_levels": [{"charges": "+2/0", "above_valence_band_eV": null, "below_conduction_band_eV": null}]}, "ground_state": {"method": "r²SCAN+rVV10", "program": "our DFT code", "energy_above_hull_meV_per_atom": 8, "magnetic_order": "none"}, "notes_on_the_results": {"notes": ["VASP then ran HSE06 on two of the defect's structures and on the perfect cell, with the atoms held. Those are the states that were stable in r²SCAN or might become so, and the hybrid hasn't tested any other charge. The valence-band top is the perfect cell's highest level, moved by r²SCAN's step from its k-point to the true top, and the gap of 2.0 eV is HSE06's by our DFT code.", "As the Fermi level rises through the gap, the defect's charge seems to go from +2 to 0. (+2/0) isn't settled: at a charge of +1, the search for a trapped electron found only one that has at most a quarter of its orbital on any one atom, and whose depth this method can't give. Such a carrier can still be a small polaron that one atom shares with its neighbours. By r²SCAN or r²SCAN+rVV10, with the self-interaction taken out, most that we examined had over two thirds of their orbital on seven atoms. Whatever that state's energy, the charges +2 and 0 cross 1.64 eV above the valence-band top and 0.40 eV below the conduction-band bottom. The charge of 0 may not be stable at all, since the state at a charge of +1 may lie lower. No negative state was found to be stable in the gap.", "Counting from the valence-band top, the study from r²SCAN+rVV10's energies, in the same gap, has (+2/0) unsettled at 1.45 eV. Not all of that study's levels are settled.", "At a charge of 0, it has 3 Cd at 2.64 to 2.77 Å and 1 Mg at 2.88 Å, where Se had 1 Mg at 2.57 Å and 3 Cd at 2.64 Å, and 3 Cd atoms have moved 0.8 to 0.9 Å off their sites. At a charge of +2, it has 3 Cd at 2.97 Å and 3 Se at 3.52 Å, where Se had 1 Mg at 2.57 Å and 3 Cd at 2.64 Å (of which 1 Mg is now 4.17 Å away), and lies 1.1 Å off the site."]}, "run_times": {"this_property": ["Our DFT code, r²SCAN single point, 2 runs (8 atoms): 5 s (54 k-points) and 8 s (256 k-points) on 4 vCPUs.", "Our DFT code, r²SCAN single point with band energies, 3 runs (8 atoms): from 3 s (54 k-points, bands at 2 k-points) to 10 s (5×5×5 k-mesh, bands at 4 k-points) on 4 vCPUs, summing to 23 s.", "Our DFT code, HSE06 single point (8 atoms, 54 k-points): 14 s on 16 vCPUs (AMD EPYC).", "Our DFT code, r²SCAN DFPT Γ-point phonons, permittivity and Born charges with their ground state (8 atoms, 5×5×5 k-mesh, further k-points of its own for the field's response): 40 s on 16 vCPUs (AMD EPYC).", "pydefect, finite-size charge corrections, 27 runs: 2 to 4 s each on 4 vCPUs (AMD EPYC), summing to 69 s.", "Its runs, timed or not, include those on the perfect crystal, and the semilocal search for the defect's structures."]}}